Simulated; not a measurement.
{"formula": "Fe3Zn", "space_group": "Cmmm", "property": "magnetic moments under pressure", "method": {"name": "r²SCAN, from cells of slightly less and more volume with the shape and atoms relaxed, at 0 K", "program": "dft", "known_error": "In our tests of r²SCAN on three strongly magnetic metals, the net moment's fall with pressure was within 12% of the measured one in two of them, but three times too small in YFe₂, and in 29 crystals whose d ln m/d ln V was 1 or more, another meta-GGA found no magnetic order in half, and typically differed by a factor of two in the rest."}, "notes": ["The remaining notes are on the crystal's structure and ground state.", "r²SCAN puts the magnetic metals Cr, Fe and Co too low in energy beside many of their compounds, so one that has been made can seem unstable, most of all where that element is among its competing phases.", "r²SCAN can give a metal moments that are too large, or that the real one lacks, and can choose the wrong order."], "caution": "The crystal's structure or ground state is in some doubt; see the notes after the results.", "values": {"log_moment_slope_with_log_volume": 0.5, "hydrostatic_bulk_modulus_GPa": 154}, "structure": {"cell": {"a": 2.942, "b": 4.034, "c": 8.215}, "sites": [["Fe", "2a", 0, 0, 0], ["Fe", "4l", 0, 0.5, 0.2437], ["Zn", "2d", 0, 0, 0.5]], "relaxed_in": "r²SCAN", "starting_structure": "a calculated one from the Materials Project"}, "ground_state": {"method": "r²SCAN", "program": "dft", "energy_above_hull_meV_per_atom": 10, "magnetic_order": "antiferromagnetic", "kind_of_order_is_decided_in_this_method": false}, "notes_on_the_results": {"notes": ["With 2% less and more volume (steps of 0.02 in ln V), and the shape and atoms relaxed, in the same magnetic order, the pressure changes by +3.24 and −2.93 GPa, which is a bulk modulus of 154 GPa. Each 1% of volume changes a by 0.35%, b by 0.29% and c by 0.36%.", "The integral of the spin density's size, which is 2.26 μB per atom, changes by −1.01% when squeezed and by +1.00% when stretched, so d ln m/d ln V is 0.50.", "The remaining notes are on the crystal's structure and ground state.", "The magnetic order is undecided, since the lowest states are too close to rank with confidence."]}, "run_times": {"this_property": ["r²SCAN relaxation in a fixed cell, 8 runs (8 atoms, 864 k-points, spin-polarised): from 12 s (1 step) to 18 s (3 steps) on 16 vCPUs (AMD EPYC), summing to 2.1 min."]}}